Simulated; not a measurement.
{"formula": "BaYSe2F", "space_group": "P4/mmm", "property": "electronic permittivity and Born charges", "method": {"name": "HSE06 perturbation theory, with the ions held, on the structure from r²SCAN+rVV10", "program": "dft", "known_error": "In our tests of HSE06 on 19 crystals without moments, the electronic permittivity was typically 2% from the measured one, and at worst 35% too low."}, "notes": ["The indices and the reflectance, at normal incidence, hold well below the gap and above the vibrations, and the polarisability is by Clausius and Mossotti's relation. A single permittivity is a mean over directions, and the single index and the reflectance follow from the mean electronic permittivity. The principal indices are listed lowest first, and the birefringence is their spread.", "Tensors have x along a and y in the plane of a and b, and a Born tensor is that of the atom at its site's listed position, with a row for each direction of the field.", "The structure's stability wasn't tested in HSE06.", "The remaining notes are on the crystal's structure and ground state.", "The gap in r²SCAN+rVV10 is typically 20 to 30% too narrow, by our tests."], "structure": {"cell": {"a": 5.564, "c": 4.335}, "sites": [["Ba", "1a", 0, 0, 0], ["Y", "1d", 0.5, 0.5, 0.5], ["Se", "2e", 0, 0.5, 0.5], ["F", "1c", 0.5, 0.5, 0]], "relaxed_in": "r²SCAN+rVV10", "starting_structure": "a calculated one from the Alexandria database"}, "values": {"electronic_permittivity": 4.92, "refractive_index": 2.22, "principal_refractive_indices": [2.013, 2.312, 2.312], "birefringence": 0.299, "reflectance_below_the_gap": 0.143, "electronic_polarisability_Å3_per_formula_unit": 18.1, "electronic_permittivity_tensor": [[5.35, 0, 0], [0, 5.35, 0], [0, 0, 4.05]], "born_charges_e": [{"site": "Ba", "mean": 2.75, "tensor": [[2.66, 0, 0], [0, 2.66, 0], [0, 0, 2.93]]}, {"site": "Y", "mean": 4.05, "tensor": [[4.52, 0, 0], [0, 4.52, 0], [0, 0, 3.12]]}, {"site": "Se", "mean": -2.57, "tensor": [[-3.52, 0, 0], [0, -2.56, 0], [0, 0, -1.62]]}, {"site": "F", "mean": -1.67, "tensor": [[-1.11, 0, 0], [0, -1.11, 0], [0, 0, -2.8]]}]}, "ground_state": {"method": "r²SCAN+rVV10", "program": "dft", "energy_above_hull_meV_per_atom": 53, "magnetic_order": "none"}, "run_times": {"this_property": ["HSE06 single point (5 atoms, 36 k-points): 10 s on 16 vCPUs (Intel Xeon).", "HSE06 DFPT permittivity and Born charges with their ground state (5 atoms, 36 k-points, further k-points of its own for the field's response): 59 s on 16 vCPUs (Intel Xeon).", "Together these used 18 vCPU-minutes."]}}